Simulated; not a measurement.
{"step": "CHC* → C2* + H*", "face": "NiAl(110)", "about": "Part of a network of reactions for the thermal atomic layer deposition of NiAl on itself. The slab was cut from the crystal at rev-vdW-DF2's lattice (a = 2.881 Å), and is 6.2 Å thick, with its lowest 50% of atoms held and Al and Ni outermost. In rev-vdW-DF2 it had the lowest surface energy of 8 endings of 5 low-index faces that aren't polar, each in its smallest cell, at chemical potentials midway between those of the film's equilibria with its two neighbouring solids. In rev-vdW-DF2's tests of this slab with Cl, CO and an adatom, a finer k-mesh than the energies' moved an energy of adsorption by up to 0.02 eV (1.2%), a wider cell (where the site was the same) by 0.01 eV (1.1%), and more held layers by 0.04 eV (2.9%), where the percentages are of those energies' mean size.", "method": "Plane-wave PAW DFT in our DFT code. rev-vdW-DF2 made the structures and vibrations, from starts that learned potentials proposed, and r²SCAN+rVV10, optB88-vdW and RPBE are single points on those structures. optB88-vdW is close kin to rev-vdW-DF2, so their agreement shows little, and RPBE has no dispersion, so it binds large fragments too weakly. A star marks what is adsorbed. Each fragment is alone in its cell on a clean face, where a film that grows is crowded and rough. Energies are electronic, with no zero-point energy unless they say so. The slab is Al32Ni32, with its lowest 32 atoms held, in a cell of 0.94 nm² by 22.5 Å, with a dipole correction. Its k-mesh is 2×2 shifted for structures and 3×3 for energies, which are extrapolated from a Gaussian smearing of 0.2 eV. Each energy had a search for lower electronic states. rev-vdW-DF2's also tested for a magnet, and the other methods have spin only where it found one. Wavenumbers are with the slab held still, so by the reduced mass the stretch of a bond to one of its atoms is too low, by up to about half where that atom is much the lighter. Reactants and products are each at their lowest found, and apart, from runs that aren't among those timed here. Atoms count as bonded within 1.22 times the sum of their covalent radii plus 0.1 Å, and hollows of different stacking aren't told apart.", "search": "The learned potential PET-MAD began 18 scans and 40 guesses with the bonds half made, and refined the lowest, which it also tried at 24 other places. Another learned potential climbed from 32 copies of the lowest tops. DFT tried 2 of the lowest paths, and a lower one may exist. Moves between sites and conformers are taken to be faster than the step. One calculator jumped between all these structures, which is the likely cause of any warning on its trajectory's energy.", "known_errors": ["Against 15 barriers of small molecules on Ru, Rh, Ir and NiAl, derived from measurements (three are those of functionals that match molecular beams, one of them RPBE), the mean absolute error was 0.41 eV (46% of the mean size) in rev-vdW-DF2, 0.50 (55%) in r²SCAN+rVV10, 0.35 (39%) in optB88-vdW and 0.16 (18%) in RPBE. On average rev-vdW-DF2 put the 7 from the gas 0.56 eV (77%) too low, the 5 splittings on the surface 0.29 eV (31%) too low and the 3 recombinations 0.28 eV (22%) too high. In rev-vdW-DF2, 29 differences between them of over 0.2 eV (0.87 on average) were 58% off, and 86% had the right sign. So rev-vdW-DF2 missed our pass mark (0.2 eV and 25%, with differences under 50% off and 85% right in sign). RPBE met it. Trends between faces are barely tested. No measured case had a halogen, a precursor or a large ligand, or was on Mo or a silicide.", "A random 162 steps were searched again on PET-MAD alone, about three times as hard and from another seed. In rev-vdW-DF2 its top was over 0.1 eV lower (about 14% of a typical barrier) in 24, and that much higher in 11. Only 10 of the lower ones were converged saddles that lead to the products, and those were at most 0.5 eV lower.", "As a test of the program alone, VASP made r²SCAN+rVV10 single points on the same structures for 1099 steps of smaller fragments without spin. Its barriers differed from our DFT code's by a mean 0.004 eV (0.6% of their mean size), and by at most 0.03."], "outcome": "The top is a saddle that was converged on DFT's forces, with a negative curvature along its mode. DFT relaxations from its two sides gave the structures before and after it. Those could stop at 0.05 eV/Å, so either may be a shelf and no true minimum.", "top_above_the_reactants_eV": {"rev-vdW-DF2": 1.29, "r²SCAN+rVV10": 1.29, "optB88-vdW": 1.3, "RPBE": 1.33, "range": "0.04 eV, 3% of their mean size (0.01 eV without RPBE)"}, "reaction_energy_eV": {"rev-vdW-DF2": 0.31, "r²SCAN+rVV10": 0.23, "optB88-vdW": 0.3, "RPBE": 0.36, "range": "0.13 eV, 43% of their mean size (0.08 eV without RPBE)", "signs": "agree"}, "rates": {"about": "By transition-state theory, at kT/h over the highest in free energy of the top and the two sides, with no tunnelling, diffusion or count of equivalent paths. Where two fragments meet, a constant is per site, and is to be multiplied by both coverages. The adsorbate's atoms vibrate harmonically on a rigid slab, with imaginary modes and those under 50 cm⁻¹ raised to that, which understates the entropy of what is loosely bound.", "°C": [200, 300, 400], "forward": {"rev-vdW-DF2_zero_point_change_to_the_top_eV": -0.14, "rev-vdW-DF2_prefactor_over_the_top_at_300_°C_per_s": "9.2e+12", "log10_rate_constant_per_s": {"rev-vdW-DF2": [0.7, 2.9, 4.4], "r²SCAN+rVV10": [0.6, 2.8, 4.4], "optB88-vdW": [0.5, 2.7, 4.3], "RPBE": [0.2, 2.5, 4.1], "range": [0.5, 0.4, 0.3], "range_without_RPBE": [0.2, 0.2, 0.1]}}, "backward": {"rev-vdW-DF2_zero_point_change_to_the_top_eV": -0.03, "rev-vdW-DF2_prefactor_over_the_top_at_300_°C_per_s": "9.2e+12", "log10_rate_constant_per_s": {"rev-vdW-DF2": [2.8, 4.6, 5.9], "r²SCAN+rVV10": [1.9, 3.9, 5.3], "optB88-vdW": [2.6, 4.4, 5.7], "RPBE": [2.9, 4.7, 6.0], "range": [1.0, 0.8, 0.7], "range_without_RPBE": [0.9, 0.7, 0.6]}}}, "in_rev-vdW-DF2": {"apart": {"CHC*": "C to 1 Al and 2 Ni (×2)", "C2*": "C to 1 Al and 2 Ni (×2)", "H*": "H to 1 Al and 2 Ni"}, "along_the_path": {"before": {"eV_against_the_top_on_the_structures_mesh": -1.26, "parting_C2–H3_Å": 1.1, "bonded": "C to 1 Al and 2 Ni (×2)"}, "top": {"eV_against_the_top_on_the_structures_mesh": 0.0, "parting_C2–H3_Å": 1.44, "bonded": "C to 1 Al and 2 Ni (×2); H to 1 Ni"}, "after": {"eV_against_the_top_on_the_structures_mesh": -0.97, "parting_C2–H3_Å": 3.02, "bonded": "C to 1 Al and 2 Ni (×2); H to 1 Al and 2 Ni"}}, "at_the_top": {"bonds_to_the_slab_Å": {"C1–Al(s)": [1.93], "C1–Ni(s)": [2.03, 2.18], "C2–Al(s)": [2.02], "C2–Ni(s)": [2.12, 2.22], "H3–Ni(s)": [1.59]}, "own_bonds_Å": {"C1–C2": 1.32}, "bader_charge_e": -1.68, "bader_charges_e": {"C1": -0.86, "C2": -0.74, "H3": -0.08}, "work_function_eV": {"clean": 4.89, "with_it": 4.96}, "d_band_centre_of_the_bonded_atoms_when_clean_eV": -1.53, "largest_move_of_a_slab_atom_Å": 0.25, "wavenumbers_cm-1": "863i 254 335 366 376 487 720 1499 1554", "structure_Å": "C1 0.00 0.00 1.16; C2 -0.93 0.92 1.30; H3 -0.34 2.23 1.22; Al(s) 1.36 -0.85 0.09; Ni(s) -1.39 -0.72 -0.13; Ni(s) 0.49 1.75 -0.05; Al(s) -2.36 1.69 0.09"}}, "run_times": ["a search for a fragment's poses with the learned potential PET-MAD (67 atoms): 80 s on 16 vCPUs (AMD EPYC).", "a search for a step's saddles with the learned potential PET-MAD (67 atoms): 627 s on 16 vCPUs (AMD EPYC).", "rev-vdW-DF2 search for a saddle and its ends in our DFT code, with the learned potential PET-MAD choosing the steps (67 atoms): 289 s on 16 vCPUs (AMD EPYC).", "rev-vdW-DF2 relaxation of a slab in our DFT code (64 atoms): 23 s on 16 vCPUs (AMD EPYC).", "rev-vdW-DF2 single point on a slab in our DFT code, with a search for lower electronic states, 3 runs (64 to 67 atoms): 11 to 148 s each on 16 vCPUs (AMD EPYC).", "r²SCAN+rVV10 single point on a slab in our DFT code, with a search for lower electronic states, 2 runs (64 to 67 atoms): 63 to 71 s each on 16 vCPUs (AMD EPYC).", "optB88-vdW single point on a slab in our DFT code, with a search for lower electronic states, 2 runs (64 to 67 atoms): 18 to 32 s each on 16 vCPUs (AMD EPYC).", "RPBE single point on a slab in our DFT code, with a search for lower electronic states, 2 runs (64 to 67 atoms): 17 to 19 s each on 16 vCPUs (AMD EPYC).", "searches for saddles and their ends with a learned potential, and not DFT (67 atoms): 16 s on one shared H100.", "rev-vdW-DF2 force constants of an adsorbate by finite differences in our DFT code (67 atoms): 129 s on 16 vCPUs (AMD EPYC)."]}